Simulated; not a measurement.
{"formula": "Pt2CuGe", "space_group": "Cmcm", "property": "optical response and colour of a metal", "method": {"name": "r²SCAN", "program": "dft", "known_error": "In our tests on 21 metals, its reflectance near 633 nm missed the measured one by 4 percentage points in the median, but by 19 to 28 in copper, TiN and AuAl₂, and in an earlier test by 38 in VN."}, "notes": ["The spectrum is that of independent particles, without local fields or spin–orbit coupling. The free electrons' damping isn't calculated, but taken as 0.1 eV. The transitions between bands are smeared by 0.1 eV, and their lifetimes, which would smooth peaks and dips, are left out.", "A reflectance is a flat surface's at normal incidence, and the colour is that of its mirror reflection in daylight. They and ε are means over polarisations. The film is free-standing and has that mean ε, and the sunlight is AM1.5G. The sphere is far smaller than the wavelength, and a value for a range is a mean over photon energy.", "r²SCAN puts the filled d bands of Cu too high, so any transitions from them begin too low, in a true metal by some tenths of an eV.", "The lowest plasmon is taken as the first energy at which ε₁ rises through zero with an ε₂ under 2, or under 5 if that zero is sharp. The strongest peak of energy loss can lie far higher. Over 8 eV ε₁ often grazes zero, so the plasmon can be many eV wide, and another zero could have counted. Its energy hasn't been tested against measurement."], "structure": {"cell": {"a": 3.567, "b": 12.42, "c": 5.471}, "sites": [["Pt", "8f", 0, 0.118, 0.0011], ["Cu", "4c", 0, 0.506, 0.25], ["Ge", "4c", 0, 0.2877, 0.25]], "relaxed_in": "r²SCAN", "starting_structure": "a guess, made by putting other elements into another crystal's structure, and relaxing or resizing it with learned potentials"}, "values": {"unscreened_plasma_energy_of_free_electrons_eV": 6.32, "least_unscreened_plasma_energy_over_polarisations_eV": 5.52, "polarisation_of_plasmon_and_onset": "along a", "lowest_plasmon_eV": 14.67, "interband_onset_eV": null, "reflectance_percent": {"450 nm": 51, "550 nm": 58, "633 nm": 60, "650 nm": 60}, "permittivity_at_633_nm": {"ε1": -5.9, "ε2": 17}, "interband_ε2": {"0.5 eV": 38, "0.75 eV": 35, "1 eV": 36, "1.25 eV": 24, "1.5 eV": 19, "2 eV": 16, "3 eV": 13, "5 eV": 6.5}, "plasmonic_quality_−ε1/ε2_at_633_nm": 0.35, "colour_CIELAB": {"L*": 81, "a*": -1, "b*": 6, "C*": 6}, "sunlight_absorbed_by_an_opaque_piece_percent": 35, "daylight_through_a_10_nm_film_percent": 27, "width_of_hyperbolic_range_eV": 0.0, "absorption_of_a_small_sphere_in_water_um2_per_um3": {"400 to 700 nm": 17, "700 to 1350 nm": 5.3}, "mean_interband_ε2_from_800_to_2500_nm": 30}, "ground_state": {"method": "r²SCAN", "program": "dft", "energy_above_hull_meV_per_atom": 0, "magnetic_order": "none"}, "notes_on_the_results": {"notes": ["The free electrons' plasma energy is 6.32 eV (6.8 along a, 6.6 along b and 5.5 along c). The plasmon is given for light polarised along a, where the crystal conducts best. That polarisation's ε₁ first rises through zero at 5.00 eV, but with an ε₂ of 4.9 that is too damped to count as a plasmon. With such a loss a zero counts only if its width is under a fifth of its energy, and this one's width is 3.94 eV. The lowest zero that is sharp, or has little loss, is the plasmon at 14.67 eV.", "For light polarised along a, the ε₂ of the transitions between bands is already over 1 at 0.3 eV, the lowest energy that is looked at, so no onset is given. A clear window, in which it stays under 1 just above the plasmon, is looked for only where the plasmon lies under 5 eV.", "At 633 nm, by axis, ε is −12 + 13i along a, −10 + 22i along b and 4.6 + 15i along c. Depending on the polarisation, it reflects 70% along a, 65% along b and 45% along c, a contrast of 25 points.", "The absorption of a small sphere of it in water has no strong, clear peak between 0.5 and 5 eV, but rises to 62 μm² per μm³ by 5 eV. The sphere's plasmon needs ε₁ near −3.5 and a small ε₂.", "From 3.56 eV to 5.14 eV, ε₁ is negative for one polarisation and positive for another, and that is the widest of several such stretches. But to count as hyperbolic it has to be larger in size than ε₂ in both, and no such range is 0.05 eV wide. Within that stretch it comes nearest at 4.73 eV, where ε is −1.1 + 5.0i along a, −1.0 + 5.3i along b and 1.8 + 8.2i along c."]}, "run_times": {"this_property": ["r²SCAN single point with independent-particle optics (8 atoms, 480 k-points, 240-point k-mesh for the optics, 129 bands, k·p interpolation between the k-points): 1.7 min on 4 vCPUs (AMD EPYC)."]}}